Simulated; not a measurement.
{"fragment": "SiCl3I", "formula": "SiCl3I", "covered_by": "Si*, 12 in the cell, or 8.8 a nm²", "face": "C54-TiSi₂(111)", "about": "Part of a network of reactions for the thermal atomic layer deposition of TiSi2 on itself. The slab was cut from the crystal at rev-vdW-DF2's lattice (a = 4.805, b = 8.267, c = 8.541 Å), and is 6.9 Å thick, with its lowest 42% of atoms held and Si outermost. In rev-vdW-DF2 it had the lowest surface energy of 26 endings of 9 low-index faces that aren't polar, each in its smallest cell, at chemical potentials midway between those of the film's equilibria with its two neighbouring solids. In rev-vdW-DF2's tests of this slab with Cl, CO and an adatom, a finer k-mesh than the energies' moved an energy of adsorption by up to 0.01 eV (1.1%), a wider cell (where the site was the same) by 0.006 eV (0.5%), and more held layers by 0.04 eV (3.5%), where the percentages are of those energies' mean size. The film is taken to be this form of the crystal, though it may grow in another, or be amorphous.", "method": "Plane-wave PAW DFT in our DFT code. rev-vdW-DF2 made the structures and vibrations, from starts that learned potentials proposed, and r²SCAN+rVV10, optB88-vdW and RPBE are single points on those structures. optB88-vdW is close kin to rev-vdW-DF2, so their agreement shows little. RPBE has no dispersion, so it binds large fragments too weakly, to the slab and to each other. A star marks what is adsorbed. Energies are electronic, with no zero-point energy unless they say so. PET-MAD ran with D3 dispersion. The slab is Ti24Si48, with its lowest 30 atoms held, in a cell of 1.36 nm² by 27.5 Å, with a dipole correction. Its k-mesh is 2×2 shifted for structures and 3×3 for energies, which are extrapolated from a Gaussian smearing of 0.2 eV. Each energy had a search for lower electronic states. rev-vdW-DF2's also tested for a magnet, and the other methods have spin only where it found one. In a bond or a structure the slab's atoms are marked (s) and the layer's (l), and z is from the slab's highest atom under the layer alone. Atoms count as bonded within 1.22 times the sum of their covalent radii plus 0.1 Å, and hollows of different stacking aren't told apart. Wavenumbers are with the slab held still, so by the reduced mass the stretch of a bond to one of its atoms is too low, by up to about half where that atom is much the lighter. The layer is held still too, so the stretch of a heavy atom's bond to one of its light atoms can be several times too low. The layer serves as the surface. Its atoms stay near their places in the lowest arrangement found in which all touch the slab, and none of the slab's moves by over about 1.8 Å. Each energy is taken against that layer alone. Whatever the equation names is added to the whole layer. Whether such a layer would form, or last at a process's temperature, isn't tested here.", "the_layer_alone_in_rev-vdW-DF2": {"copies_by_their_bonds": {"Si to 4 Si and 2 Ti": 6, "Si to 2 Si and 1 Ti": 6}, "contacts_of_bonding_length_between_copies": {"Si–Si": 12}, "it_rebuilds_the_face": "It moves atoms of the slab by up to about 1.2 Å."}, "known_errors": ["Against 9 binding energies of H, O and small molecules on Ru, Rh and Ir, derived from measurements, the mean absolute error was 0.33 eV (29% of the mean size) in rev-vdW-DF2, 0.49 (43%) in r²SCAN+rVV10, 0.33 (29%) in optB88-vdW and 0.29 (25%) in RPBE. In rev-vdW-DF2, all of them were too strong. RPBE's error is mostly that of NH₃ and two alkanes, which it binds too weakly or not at all. In rev-vdW-DF2, 7 differences between them of over 0.2 eV (0.61 on average) were 25% off, and 100% had the right sign. So rev-vdW-DF2 missed our pass mark (0.2 eV and 25%, with differences under 50% off and 85% right in sign). Trends between faces are barely tested. No measured case had a halogen, a precursor or a large ligand, or was on Mo or a compound.", "That check is of clean faces. Among spectators only two values were checked, water's binding among O on Ru and CO's barrier to burning among O on Rh (with 0.44 of a layer, against the measured 0.5), and the mean absolute error was 0.18 eV (20% of the mean size) in rev-vdW-DF2, 0.33 (37%) in r²SCAN+rVV10, 0.18 (21%) in optB88-vdW and 0.27 (30%) in RPBE. These are too few for a pass.", "A lower arrangement may exist. A fragment that is no step's reactant has seldom had such a start.", "Of 161 random states and tops on covered faces, a search twice as long from another seed found one lower by over 0.1 eV for 29 (18%), by 1.12 eV at most, and only a higher one for 25. It found one for 1 of the 2 that had none.", "In 14 random cases with no spin in the narrower cells, VASP's r²SCAN+rVV10 gave the saddles' heights over their two ends within 0.008 eV of this program's on average (1.0% of their mean size), and 0.04 eV at worst."], "search": "The learned potential PET-MAD relaxed 112 starts, and then 96 changes to the lowest. The starts brought the free molecule down onto the layer, so a lower form may lie behind a barrier. Another learned potential relaxed the lowest again, with more starts. DFT relaxed 5 of the proposed structures.", "reaction": "SiCl3I(g) → SiCl3I*", "its_energy_eV": {"covered": {"rev-vdW-DF2": -0.49, "r²SCAN+rVV10": -0.48, "optB88-vdW": -0.61, "RPBE": 0.28, "range": "0.89 eV, 191% of their mean size (0.13 eV without RPBE)", "signs": "differ, but only by RPBE's"}, "clean": {"rev-vdW-DF2": -0.46, "r²SCAN+rVV10": -0.47, "optB88-vdW": -0.58, "RPBE": 0.25}}, "rise_from_the_clean_face_eV": {"rev-vdW-DF2": -0.03, "r²SCAN+rVV10": -0.01, "optB88-vdW": -0.03, "RPBE": 0.03, "range": "0.06 eV, of values near zero (0.02 eV without RPBE)", "signs": "too near zero to tell"}, "in_rev-vdW-DF2": {"bonded": "no bond to the slab", "bonded_on_the_clean_face": "no bond to the slab", "bonds_to_the_slab_Å": "none, and the nearest contact is 3.65 Å", "own_bonds_Å": {"Cl1–Si2": 2.05, "Si2–Cl3": 2.05, "Si2–Cl4": 2.04, "Si2–I5": 2.44}, "bader_charge_e": -0.04, "bader_charges_e": {"Cl1": -0.73, "Si2": 2.56, "Cl3": -0.73, "Cl4": -0.71, "I5": -0.43}, "work_function_eV": {"the_layer_alone": 5.03, "with_it": 4.99}, "wavenumbers_cm-1": "13 18 26 28 31 35 110 112 152 181 183 307 486 562 575", "structure_Å": "Cl1 0.00 0.00 4.29; Si2 -1.69 1.06 4.75; Cl3 -3.32 0.03 4.04; Cl4 -1.84 1.20 6.78; I5 -1.60 3.29 3.75"}, "run_times": ["a search for a fragment's layers with the learned potential PET-MAD (102 atoms): 2,171 s on 16 vCPUs (AMD EPYC).", "anneals by molecular dynamics, and relaxations with a learned potential, and not DFT (84 atoms): 143 s on one shared H100.", "relaxations with a learned potential, and not DFT, 2 runs (84 to 89 atoms): 1 to 17 s each on one shared H100.", "rev-vdW-DF2 relaxation of a slab in our DFT code, 7 runs (84 to 89 atoms): 62 to 352 s each on 16 vCPUs (AMD EPYC, Intel Xeon).", "rev-vdW-DF2 single point on a slab in our DFT code, with a search for lower electronic states, 4 runs (84 to 89 atoms): 19 to 460 s each on 16 vCPUs (AMD EPYC, Intel Xeon).", "a search for a fragment's poses with the learned potential PET-MAD (89 atoms): 465 s on 16 vCPUs (AMD EPYC).", "r²SCAN+rVV10 single point on a slab in our DFT code, with a search for lower electronic states, 2 runs (84 to 89 atoms): 252 to 443 s each on 16 vCPUs (Intel Xeon).", "optB88-vdW single point on a slab in our DFT code, with a search for lower electronic states, 2 runs (84 to 89 atoms): 45 to 48 s each on 16 vCPUs (AMD EPYC).", "RPBE single point on a slab in our DFT code, with a search for lower electronic states, 2 runs (84 to 89 atoms): 47 to 72 s each on 16 vCPUs (Intel Xeon).", "rev-vdW-DF2 force constants of an adsorbate by finite differences in our DFT code (89 atoms): 1,298 s on 16 vCPUs (Intel Xeon)."]}